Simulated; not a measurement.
{"formula": "K2IrF6", "space_group": "P-3m1", "property": "magnetic ordering temperature, exchange couplings and magnons", "method": {"name": "r²SCAN fit to collinear orders' energies, with a classical Monte Carlo", "program": "The DFT code and UppASD 6.0.2", "known_error": "On insulators in our tests, it came within a quarter of the measured ordering temperature for 8 of 17, and was mostly too high."}, "notes": ["These values belong to the calculated collinear order, which may well not be the real one, and another order would have others.", "The couplings are from the energies of collinear orders, with the relaxed crystal held. 14 runs were made, in cells of up to 36 atoms. The k-meshes have 40 to 100 points.", "The model leaves out anisotropy, which can hold a collinear order against a small gain.", "The Curie–Weiss temperature is much rougher than an ordering temperature, and can have the wrong sign where couplings compete.", "A coupling's neighbours are the number of such pairs that an atom of its first site has, on average.", "With the same couplings, quantum spins S would have mean-field and Curie–Weiss temperatures (S + 1)/S times as large as these classical ones.", "The values leave out spin–orbit coupling.", "The remaining notes are on the crystal's structure and ground state.", "With spin–orbit coupling a gap in r²SCAN is usually too narrow, so it needn't be nearer the real one than the gap without.", "The magnetic orders were compared without spin–orbit coupling, which is strong on Ir, and can change which is lowest.", "r²SCAN can choose the wrong magnetic order, or give one to a crystal that really has none."], "caution": "Some of these results are doubtful; see the notes after them.", "structure": {"cell": {"a": 5.766, "c": 4.583}, "sites": [["K", "2d", "1/3", "2/3", 0.2863], ["Ir", "1a", 0, 0, 0], ["F", "6i", 0.1637, 0.8363, 0.7693]], "relaxed_in": "r²SCAN", "starting_structure": "a measured one from the Crystallography Open Database"}, "values": {"neel_temperature_K": null, "mean_field_temperature_K": 5.7, "curie_weiss_temperature_K": -5.9, "model_keeps_the_order": false, "magnon_bandwidth_meV": null, "mean_spins_with_what_they_induce_μB": {"Ir": 1.0}, "chief_couplings": [{"pair": "Ir–Ir", "distance_Å": 4.58, "neighbours": 2, "spins": "opposed", "J_meV": -0.73}, {"pair": "Ir–Ir", "distance_Å": 5.77, "neighbours": 6, "spins": "67% opposed", "J_meV": -0.01}, {"pair": "Ir–Ir", "distance_Å": 7.37, "neighbours": 12, "spins": "33% opposed", "J_meV": 0.0}, {"pair": "Ir–Ir", "distance_Å": 9.17, "neighbours": 2, "spins": "parallel", "J_meV": 0.0}]}, "ground_state": {"method": "r²SCAN", "program": "dft", "energy_above_hull_meV_per_atom": 0, "magnetic_order": "antiferromagnetic"}, "notes_on_the_results": {"notes": ["They are fitted to E = −Σ J e·e over pairs of unit vectors, so a positive J favours parallel spins. There are 4 couplings, out to 9.2 Å, which take in those of longer bonds. The fit misses the energies by 0.00 meV per spin, where those energies span 1.5 meV per spin.", "All of one atom's couplings add up to: Ir +1.47 meV. In such a sum each counts as positive where it favours this order. In the model, parallel spins lie 1.5 meV per spin above this order, with the structure held.", "Cooled in UppASD, the model ends in a spiral or canted state, 0.01 meV per spin below this order. That gain is 0.7% of the cooled state's energy. In that state the Ir–Ir pairs at 5.77 Å that are parallel in this order have a mean cosine of −0.50, and the Ir–Ir pairs at 5.77 Å that are opposed in this order have a mean cosine of −0.50.", "In a classical Monte Carlo (UppASD) the cooled state orders at 0.97 K, against 5.7 K in mean field. Since that state isn't the collinear order that was calculated, only the mean-field figure, which is nearly the same for both, is given as a value. Its couplings of over a twentieth of the strongest join the spins only into chains. The Monte Carlo's figure then rests on what little holds the order together, and on the shape of the sample that was simulated, so it isn't given as a value. Whether and where the real crystal orders would also depend on quantum fluctuations and on the anisotropy, which is left out.", "The remaining notes are on the crystal's structure and ground state.", "Learned potentials relaxed some other structures of this formula and put them higher, and DFT didn't calculate them, so one may still be lower.", "Without a U, the gap in r²SCAN of a compound with moments on an open d shell can be several times too narrow.", "Spin–orbit coupling takes the ground state's largest spin moment from 0.52 to 0.26 μB."]}, "run_times": {"this_property": ["r²SCAN single point, 12 runs (spin-polarised): from 7 s (18 atoms, 80 k-points) to 29 s (36 atoms, 48 k-points) on 16 vCPUs (AMD EPYC), summing to 2.9 min.", "r²SCAN single point, 2 runs (18 atoms, 100 k-points, spin-polarised): 14 to 15 s each on 4 vCPUs (AMD EPYC).", "UppASD, classical Heisenberg Monte Carlo temperature scan with the model's ground state (2 spins and 22 couplings per cell, supercells of some thousands of spins): 17 s on 16 vCPUs (Intel Xeon).", "Together these used 53 vCPU-minutes."]}}